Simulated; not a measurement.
{"formula": "La2IrAgIn", "space_group": "P2_1/m", "property": "orbital make-up of the electronic states", "method": {"name": "r²SCAN, with Löwdin's projections of the states", "program": "our DFT code", "known_error": "In our tests on 61 crystals, our DFT code and VASP agreed within 0.05 eV on a centre and 1 point on a share nine times in ten, but another choice of orbitals often changes a share by 10 to 60% of itself, and typically moves a centre by 0.1 eV, or by 0.3 for an early metal's d and 0.7 for a metal's p."}, "notes": ["Our DFT code projects the states on free atoms' orbitals, made orthogonal by Löwdin's method, and our own script averages over energy, so counts and shares are approximate.", "A shell's centre is the mean energy of the middle 80% of its filled states, over all its element's atoms, and its marks are the means around their 10% and 90% points. Its count includes its share of the bonds, so a formally empty shell has one too.", "Energies are from the Fermi level, and states are counted down to −12 eV, or −17 for La 5d, In 5s and In 5p. A shell may have gaps between its marks, so its centre is a mean and needn't be a level. Weight in a distant band can pull a mark far out, and the centre too.", "Densities of states are of both spins, and are converged to about 5%, except beside narrow peaks and in dips. Those at the Fermi level are averaged over about 0.1 eV, so beside a steep edge they take in its tail.", "The rest of the states lies in shells that aren't named, such as most elements' outer s, or in no orbital, as between the atoms. Most metals' empty p shells aren't projected on, so their neighbours' counts and shares take in part of that weight.", "The d shell of La is wide enough to take in part of the neighbours' states, so its weight in the filled states and at the Fermi level can be too high.", "The f shell of La is empty in the free atom, so its count is mixed in from other states, and its weight in the filled states and at the Fermi level depends much on the projection.", "These states are calculated without spin–orbit coupling, which would split In 5p and Ir 5d."], "values": {"filled_shells": {"La 5d": {"electrons_per_atom": 2.1, "centre_eV": -2.26, "lower_mark_eV": -4.8, "upper_mark_eV": -0.3}, "La 4f": {"electrons_per_atom": 0.2, "centre_eV": -1.89, "lower_mark_eV": -3.9, "upper_mark_eV": -0.3}, "Ir 5d": {"electrons_per_atom": 8.0, "centre_eV": -2.63, "lower_mark_eV": -3.7, "upper_mark_eV": -1.4}, "Ag 4d": {"electrons_per_atom": 9.7, "centre_eV": -5.08, "lower_mark_eV": -5.4, "upper_mark_eV": -4.7}, "In 5s": {"electrons_per_atom": 1.2, "centre_eV": -5.7, "lower_mark_eV": -7.7, "upper_mark_eV": -1.7}, "In 5p": {"electrons_per_atom": 2.2, "centre_eV": -2.5, "lower_mark_eV": -5.7, "upper_mark_eV": -0.3}}, "states_at_the_fermi_level_per_eV_per_atom": 0.66, "mean_states_per_eV_per_atom_in_ranges_from_the_fermi_level": {"−1.5 to 0 eV": 0.55, "−0.3 to 0 eV": 0.66, "0 to 0.3 eV": 0.71, "0 to 1.5 eV": 0.8}, "shares_at_the_fermi_level_percent": {"La 5d": 49, "In 5p": 19, "Ir 5d": 8, "La 4f": 5, "In 5s": 2, "Ag 4d": 1, "the rest": 16}, "states_at_the_fermi_level_per_eV_per_atom_of_its_element": {"La 5d": 0.81, "La 4f": 0.088, "Ir 5d": 0.27, "Ag 4d": 0.044, "In 5s": 0.053, "In 5p": 0.62}}, "structure": {"cell": {"a": 7.811, "b": 4.347, "c": 8.373, "beta": 111.8}, "sites": [["La", "2e", 0.0306, 0.25, 0.2284], ["La", "2e", 0.6519, 0.25, 0.3857], ["Ir", "2e", 0.1087, 0.25, 0.6208], ["Ag", "2e", 0.673, 0.25, 0.8149], ["In", "2e", 0.3442, 0.25, 0.9564]], "relaxed_in": "r²SCAN", "starting_structure": "a calculated one from the Alexandria database"}, "ground_state": {"method": "r²SCAN", "program": "our DFT code", "energy_above_hull_meV_per_atom": 49, "magnetic_order": "none"}, "notes_on_the_results": {"notes": ["Within 1.5 eV of the Fermi level the density of states, per eV and atom and averaged over about 0.1 eV, is highest (1.16) at +1.40 eV. Within 1.5 eV of the Fermi level it is lowest (0.41) at −1.25 eV."]}, "run_times": {"this_property": ["Our DFT code, r²SCAN single point with density of states (10 atoms, 200 k-points, 1,215-point k-mesh for the density of states): 36 s on 16 vCPUs (AMD EPYC)."]}}